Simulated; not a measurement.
{"formula": "BiFeO3", "space_group": "P4mm", "property": "Raman spectrum", "method": {"name": "harmonic modes at Γ, from force constants by displacements in r²SCAN+U, and Born charges and Raman tensors by perturbation theory in PBEsol, with Placzek's formula for a powder's areas at 532 nm and 300 K, off resonance", "program": "The DFT code, with our own scripts for the modes, their symmetries and their areas", "known_error": "In our tests on 11 magnets with a gap, ten of them with a U, half of 62 measured Raman lines were met within 1.2%, and nine in ten within 3.8%; none of those crystals had an imaginary mode at Γ."}, "notes": ["Strongest means of largest area. Widths aren't calculated, and a narrow line may stand taller.", "At third order the DFT code takes a magnet only in a GGA without a U, whose gap is usually far too narrow, and the response may then be several times too large. So the lines' areas, the permittivity and any longitudinal frequency are unsettled, and nothing that rests on them counts as a value.", "A mode whose frequency is imaginary or zero has no Raman strength.", "Only a few kinds of bond are examined in naming a mode's motion, so it may also stretch others.", "Scattering by magnons is left out.", "A negative frequency is an imaginary one.", "The vibrations are calculated without spin–orbit coupling, which can shift them with such heavy atoms.", "The remaining notes are on the crystal's structure and ground state.", "In our tests on oxides, the gap in r²SCAN with a U missed measured ones by 0.5 eV on average, and was about as often too wide as too narrow.", "With spin–orbit coupling a gap in r²SCAN+U is usually too narrow, so it needn't be nearer the real one than the gap without.", "r²SCAN+U can choose the wrong magnetic order, or give one to a crystal that really has none."], "caution": "Some of these results are doubtful; see the notes after them.", "values": {"lines_allowed_by_symmetry": 8, "strongest_line_cm-1": null, "strongest_line_percent_of_area": null, "strongest_line_efficiency_1e-9_per_cm_per_sr": null, "total_efficiency_1e-9_per_cm_per_sr": null, "lines": [{"frequency_cm-1": -66, "symmetry": "E", "area_percent_of_strongest": null, "kinetic_energy_and_motion": "O 60%, Bi 26%"}, {"frequency_cm-1": 210, "symmetry": "E", "area_percent_of_strongest": null, "kinetic_energy_and_motion": "O 48%, Fe 45%"}, {"frequency_cm-1": 230, "symmetry": "A1", "area_percent_of_strongest": null, "kinetic_energy_and_motion": "Fe 45%, Bi 32%, O 23%"}, {"frequency_cm-1": 335, "symmetry": "B1", "area_percent_of_strongest": null, "kinetic_energy_and_motion": "O 100%"}, {"frequency_cm-1": 354, "symmetry": "E", "area_percent_of_strongest": null, "kinetic_energy_and_motion": "O 83%, Fe 17%"}, {"frequency_cm-1": 417, "symmetry": "A1", "area_percent_of_strongest": null, "kinetic_energy_and_motion": "O 74%, Fe 25%"}, {"frequency_cm-1": 594, "symmetry": "E", "area_percent_of_strongest": null, "kinetic_energy_and_motion": "O 94%; stretches Fe–O"}, {"frequency_cm-1": 642, "symmetry": "A1", "area_percent_of_strongest": null, "kinetic_energy_and_motion": "O 87%; stretches Fe–O"}], "optical_modes_by_where_symmetry_allows_them": {"Raman": "B1", "Raman and infrared": "3A1 + 4E"}, "mean_electronic_permittivity_in_PBEsol": null}, "structure": {"cell": {"a": 3.721, "c": 4.788}, "sites": [["Bi", "1a", 0, 0, 0], ["Fe", "1b", 0.5, 0.5, 0.4299], ["O", "1b", 0.5, 0.5, 0.8123], ["O", "2c", 0.5, 0, 0.2826]], "relaxed_in": "r²SCAN+U (U = 2.5 eV on Fe)", "starting_structure": "a calculated one from the Open Quantum Materials Database"}, "ground_state": {"method": "r²SCAN+U", "program": "dft", "energy_above_hull_meV_per_atom": 19, "magnetic_order": "antiferromagnetic"}, "notes_on_the_results": {"notes": ["By the unsettled areas, the line of largest area above 50 cm⁻¹, at 335 cm⁻¹ and of symmetry B1, has an efficiency of 5997 × 10⁻⁹ per cm and steradian, and 37% of the area of all the transverse lines above 50 cm⁻¹. Together, they have 16292 × 10⁻⁹ per cm and steradian.", "In the vibration at 335 cm⁻¹, with the largest move of an atom taken as 0.1 Å, the first-order changes of length include −0.04 to +0.04 Å for Fe–O (1.83 to 1.99 Å long, and changing most at 1.99) and −0.06 to +0.06 Å for Bi–O (2.30 Å long).", "With a least direct gap of only 0.58 eV in PBEsol, the Raman strengths are rough, and in our test a gap of 1.2 eV gave ZnO the wrong strongest line. They grow fast as a gap narrows, so any error in the gap shows in them, and a laser of 2.33 eV that is near the real gap, or above it, gives other strengths, by resonance.", "An imaginary frequency means that in r²SCAN+U the crystal would distort along that vibration. Moving the atoms along the vibration at 66i cm⁻¹ would lower the space group to Cm or Pm, or further, depending on how its components are combined.", "Polar modes are given at their transverse frequencies, with only the Raman area that is scattered within about 15 cm⁻¹ of those. Their longitudinal and oblique waves scatter at other frequencies, up to 687 cm⁻¹, and are left out of the lines, the total and the shares.", "Its harmonic spectrum, by frozen waves, has a mode of 71i cm⁻¹ at A, so the crystal may distort at 0 K, and all of this is for the undistorted structure.", "The remaining notes are on the crystal's structure and ground state.", "Another structure of this formula, a measured one (COD 2102909) in space group R3c, lies 15 meV per atom below the crystal."]}, "run_times": {"this_property": ["r²SCAN+U finite-difference Γ-point phonons with their ground state (10 atoms, 108 k-points, spin-polarised): 2.6 min on 16 vCPUs (AMD EPYC).", "PBEsol single point, 3 runs (10 atoms, spin-polarised): from 8 s (72 k-points) to 11 s (288 k-points) on 4 vCPUs (AMD EPYC), summing to 27 s.", "PBEsol DFPT Raman tensors and χ⁽²⁾ with their ground state (10 atoms, 5×5×5 k-mesh, 8×8×8 k-mesh for the field's response in a reduced basis, spin-polarised): 7.6 min on 16 vCPUs (AMD EPYC).", "PBEsol DFPT permittivity and Born charges with their ground state (10 atoms, 108 k-points, 144-point k-mesh for the field's response in a reduced basis, 600-point k-mesh for the sum of the electric susceptibility, spin-polarised): 1.7 min on 16 vCPUs (AMD EPYC).", "PBEsol single point with band energies, 2 runs (10 atoms, 288 k-points, spin-polarised): 21 s (bands at 6 k-points) and 35 s (bands at 108 k-points) on 4 vCPUs (AMD EPYC).", "Together these used 3.3 vCPU-hours."]}}